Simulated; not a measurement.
{"material": "amorphous Hf₇₄Ta₂₆ oxide", "family": "amorphous high-κ oxides", "design": {"base": "Hf", "second": "Ta", "second_percent": 26, "third": null, "third_percent": 0, "fourth": null, "fourth_percent": 0, "nitrogen": 0}, "nominal_atomic_percent": {"Hf": 23.64, "O": 68.05, "Ta": 8.31}, "method": "The learned potential PET-MAD-S 1.6 cooled 6 melts of about 98 atoms (starting temperature 4300 to 4500 K) at 94 to 99 K/ps, with its pressure corrected to DFT's, to 45% of their starting temperature, and then to 300 K in a few ps. r²SCAN+rVV10 then relaxed each glass's atoms and volume at 0 K. Springs kept the hot anions from pairing. So fast a quench leaves more disorder than a real glass has, and the composition may really crystallise or unmix. VASP then calculated the cells in r²SCAN+rVV10 at one k-point, without spin. A cell counts as relaxed if no force is over 0.15 eV/Å. A learned potential proposes how the ions follow a strain or a field, and directions in which it slides are pinned. That can leave one cell's modulus a fifth too high. The moduli are Voigt's averages, an upper bound. Neighbours are counted within 1.32 times the cation's usual distance to its three nearest anions, and their means are over the cations. The mean bond length averages each kind of bond's median. The formation energy is from the elements' crystals and molecules, whose runs had their own cutoff and k-meshes, with no correction. The electrons' responses are plain r²SCAN's. The spectrum is of independent electrons on a finer mesh, with the empty bands raised by HSE06's shift. Tauc's line is fitted where α is 30,000 to 200,000 per cm, and no gap is given where it ends well below the cells' lowest transitions. The index is at 633 nm, from ε∞ in a finite field, with that spectrum's dispersion.", "check_against_measurements": {"summary": "Against measurements on dense films and bulk glasses of oxides and oxynitrides, this method's mean error, and its root-mean-square error in a change, were: density 1% low and 5% (45 cases); Young's modulus 18% low and 21% (29 cases); index 1% high and 3% (34 cases); dielectric constant κ 3% low and 37% (76 cases); Tauc gap 13% low and 23% (31 cases, and 1 with no value). Over amorphous materials of all sorts, they were 1% high and 2% for 50 bond lengths, and 1% high and 13% for 53 coordination numbers. No formation energy or thermal conductivity was compared.", "properties": {"density": {"bar": "met", "least_change_taken_as_resolved": "12%"}, "Young's modulus": {"bar": "missed, with an error in a change of 21% (23% among films), against a bar of 11% and 64% for predicting no change", "least_change_taken_as_resolved": "26%"}, "refractive index": {"bar": "missed, with an error in a change of 4.1% among films, against a bar of 3.5% and 19% for predicting no change", "least_change_taken_as_resolved": "7%"}, "dielectric constant κ": {"bar": "missed, with an error in a change of 37% (45% among films), against a bar of 15% and 90% for predicting no change", "least_change_taken_as_resolved": "57%"}, "Tauc gap": {"bar": "missed, with an error in a change of 23%, against a bar of 9% and 39% for predicting no change", "least_change_taken_as_resolved": "26%"}, "mean bond length": {"bar": "missed, with an error in a change of 2.7% among films, against a bar of 2% and 22% for predicting no change", "least_change_taken_as_resolved": "4%"}, "mean coordination number": {"bar": "missed, with an error in a change of 13% (15% among films), against a bar of 10% and 69% for predicting no change", "least_change_taken_as_resolved": "17%"}}}, "density_g_per_cm3": {"mean": 9.204, "standard_error": 0.139, "cells": 6}, "youngs_modulus_gpa": {"mean": 142.379, "standard_error": 8.483, "cells": 5}, "refractive_index": {"mean": 2.144, "standard_error": 0.019, "cells": 4}, "static_dielectric_constant": {"mean": 20.463, "standard_error": 0.87, "cells": 4}, "tauc_gap_ev": {"mean": 4.899, "standard_error": 0.081, "cells": 4}, "mean_coordination": {"mean": 6.417, "standard_error": 0.098, "cells": 6}, "mean_bond_length_angstrom": {"mean": 2.081, "standard_error": 0.005, "cells": 6}, "formation_energy_ev_per_atom": {"mean": -3.535, "standard_error": 0.006, "cells": 6}, "reuss_lower_bound_on_youngs_modulus_gpa": 122.22, "neighbours": {"Hf": {"O": {"number": 6.576, "median_distance_angstrom": 2.11}}, "O": {"Hf": {"number": 2.296, "median_distance_angstrom": 2.11}, "Ta": {"number": 0.719, "median_distance_angstrom": 1.989}}, "Ta": {"O": {"number": 5.958, "median_distance_angstrom": 1.989}}}, "spectrum": {"note": "Near and below the gap it includes the defect states that so fast a quench leaves.", "photon_energy_ev": [3.9, 4.4, 4.9, 5.4, 5.9, 6.4, 6.9, 7.4, 7.9], "epsilon_2": [0.0, 0.001, 0.047, 0.37, 1.358, 2.516, 3.749, 4.789, 5.298]}, "notes_on_the_results": {"remarks": ["Cell 1 gave no elastic constants. They came out unstable, which this method's noise can cause.", "HSE06's highest filled and lowest empty levels at Γ, which may be a defect's, lie 5.01, 4.33, 5.26, 4.73 eV apart in the cells. It puts the six levels on each side of the gap 1.10 eV further apart, on average, than r²SCAN does.", "Tauc's line is fitted to the cells' mean r²SCAN spectrum of independent electrons, raised by that much, where α is 30,000 to 200,000 cm⁻¹. α first reaches 10,000 cm⁻¹ at 5.05 eV and 100,000 cm⁻¹ at 5.70 eV.", "The cells' own indices are 2.106, 2.175, 2.115, 2.176, and those cells' mean density is 9.355 g/cm³."]}, "run_times": ["melt and quench on the learned potential PET-MAD-S 1.6 (with VASP's single points, to correct its pressure), 6 runs (97 to 100 atoms): 5,917 to 8,952 s each on 4 vCPUs (AMD EPYC).", "r²SCAN+rVV10 relaxation in VASP, 6 runs (97 to 100 atoms): 702 to 1,404 s each on 16 vCPUs (AMD EPYC).", "r²SCAN response to a field in VASP, 4 runs (97 to 100 atoms): 1,776 to 2,382 s each on 16 vCPUs (AMD EPYC).", "r²SCAN+rVV10 force constants in VASP, 4 runs (97 to 100 atoms): 488 to 870 s each on 16 vCPUs (AMD EPYC, Intel Xeon).", "r²SCAN+rVV10 elastic constants in VASP, with no result: 1,499 s on 16 vCPUs (AMD EPYC).", "HSE06 levels in VASP, 4 runs (97 to 100 atoms): 147 to 375 s each on 16 vCPUs (AMD EPYC, Intel Xeon).", "r²SCAN optical spectrum in VASP, 4 runs (97 to 100 atoms): 461 to 1,056 s each on 16 vCPUs (AMD EPYC, Intel Xeon).", "r²SCAN+rVV10 elastic constants in VASP, 5 runs (97 atoms): 757 to 1,805 s each on 16 vCPUs (AMD EPYC, Intel Xeon)."]}